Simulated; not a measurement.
{"formula": "BaTiO3", "space_group": "C222_1", "property": "point defect", "of": {"defect": "Ba vacancy", "site": ["Ba", "8c", 0.0146, 0.3343, 0.0966]}, "method": {"name": "r²SCAN supercell at one k-point, searched from several starting structures in PBEsol, corrected for its size, and set against HSE06's band edges", "program": "VASP 6.6.1, with our DFT code for the band edges and the permittivity, and pydefect 0.10.1 for the correction"}, "notes": ["Charges from +4 to −2 were calculated, in a supercell of 90 atoms whose images lie 9.9 Å apart. There, at one mean-value k-point, away from Γ, VASP relaxed 75 defect structures with PBEsol, and then, with r²SCAN, the best at each charge that the defect held. A relaxation stops, often at its first step in the second functional, once it is predicted to gain under 4 meV more in the first or 8 meV in the second, and that gain is counted. One that runs out of steps may have up to 50 meV left. The size correction (after Kumagai and Oba) uses a static permittivity taken as 29 to over 200 by axis. In our DFT code's perturbation theory with r²SCAN a polar vibration is too near zero in frequency to fix the permittivity, and that vibration is taken as real and very soft. Of two sites it is on the one that is lowest at a charge of −2, by 0.13 eV in PBEsol. Its other charges were started only there, and on another site its levels may differ.", "Only the nearest neighbours are listed, so longer bonds may be left out. In such a compound of Ti, HSE06's gap may be too wide as well as too narrow, and the levels' depths err with it. The edges' error also passes into the formation energies of charged states, and of those with a shallow or localised carrier.", "The remaining notes are on the crystal's structure and ground state.", "The crystal lies 6 meV per atom above another structure of this formula, a measured one (COD 9016624) in space group R3m.", "A real form can lie above another if it is made at high pressure or temperature. DFT can also misrank two forms, as r²SCAN puts rutile above anatase, and hcp Co above bcc.", "The gap in r²SCAN is typically 20 to 30% too narrow, by our tests."], "caution": "Some of these results are doubtful; see the notes after them.", "structure": {"cell": {"a": 5.764, "b": 9.914, "c": 13.987}, "sites": [["Ba", "4b", 0, 0.0009, 0.25], ["Ba", "8c", 0.0146, 0.3343, 0.0966], ["Ti", "4a", 0.0271, 0, 0], ["Ti", "8c", 0.0237, 0.3314, 0.8461], ["O", "4b", 0, 0.5208, 0.25], ["O", "8c", 0.0004, 0.1644, 0.9196], ["O", "8c", 0.2244, 0.2557, 0.7532], ["O", "8c", 0.2473, 0.0822, 0.0806], ["O", "8c", 0.2489, 0.0844, 0.4191]], "relaxed_in": "r²SCAN", "starting_structure": "a calculated one from the Materials Project"}, "values": {"host_band_gap_eV": 3.6, "stable_charges": [3, 2, -2], "transition_levels": [{"charges": "+3/+2", "above_valence_band_eV": 0.97, "below_conduction_band_eV": 2.63}, {"charges": "+2/-2", "above_valence_band_eV": 1.06, "below_conduction_band_eV": 2.54}], "formation_energy_with_fermi_level_at_valence_band_top_eV": {"+4": 0.32, "+3": -0.21, "+2": 0.76, "+1": 2.42, "0": 3.42, "-2": 5.02}, "formation_energy_with_fermi_level_in_mid_gap_eV": 1.42, "growth_for_these_energies": {"favours_the_defect": "most", "chemical_potentials_from_elements_at_0_K_eV": {"Ba": -5.77}, "in_equilibrium_with": ["O₂ gas at 1000 K and 1 bar", "solid BaTi₂O₅ from the Materials Project"]}, "opposite_growth": {"chemical_potentials_from_elements_at_0_K_eV": {"Ba": -0.64}, "in_equilibrium_with": ["solid Ba₄Ti₃O₁₀ from the Materials Project", "solid Ti₂O from the Materials Project"], "adds_to_formation_energy_eV": 5.13}, "unpaired_electrons": {"+3": 1, "+2": 0, "-2": 0}, "capture_of_a_carrier": {"charge_before": 3, "captures": "electron", "zero_phonon_line_eV": 2.63, "relaxation_energy_eV": 1.28, "mean_phonon_energy_meV": 87, "huang_rhys_factor": 14.8, "classical_barrier_to_nonradiative_capture_eV": 0.35, "emission_peak_if_radiative_eV": 1.35, "emission_width_at_300_K_eV": 0.81}}, "ground_state": {"method": "r²SCAN", "program": "our DFT code", "energy_above_hull_meV_per_atom": 6, "magnetic_order": "none"}, "notes_on_the_results": {"notes": ["Aligned by the mean electrostatic potential, HSE06's valence-band top lies 0.72 eV below r²SCAN's, and its conduction-band bottom 0.42 eV above r²SCAN's, whose gap is 2.47 eV with the supercell's settings. Unless it is said below, a deep level stays put while those edges move, so its depth changes by that edge's shift.", "The level (+2/−2) takes more than one electron at once (negative U), and there the charge +1 lies 0.60 eV higher, 0 lies 0.53 eV higher and −1 lies 0.25 eV higher with its hole self-trapped (and its self-interaction taken out).", "At a charge of −2, its 12 nearest O (at first 2.80 to 3.03 Å away) move about 0.05 Å outwards, and its 2 nearest Ti (at first 3.37 to 3.41 Å away) move about 0.1 Å inwards. At a charge of +2, one O atom nearby moves 1.9 Å towards the site, and then has 2 O at 1.48 Å. At a charge of +3, with one unpaired electron and 93% of the atoms' spin on three O, one O atom nearby moves 2.2 Å towards the site, and then has 2 O at 1.36 Å.", "At a charge of 0 it or the atoms near it can rearrange, but the best such structure that was found misses being stable by 0.53 eV where it comes nearest: one O atom nearby moves 1.7 Å towards the site, and then has 1 O at 1.49 Å.", "At a charge of +3 the defect can capture an electron from the conduction-band bottom, which frees 2.63 eV. The atoms then move, by 3.1 amu^½ Å in mass-weighted distance, and give 1.28 eV to phonons, so the emission peaks at 1.35 eV. Of that relaxation, 0.43 eV is the correction for the cell's size, mostly for the ions' polarisation beyond it. The motion and its forces are only those within the cell. By the forces that set off that motion, the phonons' mean energy is 87 meV, and so the Huang–Rhys factor is 15. That makes the band 0.79 eV wide at half its height in the cold, and 0.81 eV at 300 K. The two states' parabolas cross 0.35 eV up, which is the classical barrier to capture without light. Any error in HSE06's gap passes into these energies. Stiff modes rule the phonons' mean energy, so the Huang–Rhys factor is a lower bound. In our tests in GaN, this method's emission peaks were 0.15 to 0.9 eV too low.", "At a charge of +4 at least one starting structure didn't settle, or rearranged the whole cell, and is left out. At a charge of 0 or above, the vacancy's holes can bond the anions around it in many ways. So further starting structures brought those anions together, or moved one towards the empty site. The most promising new structures, if any, were also relaxed in r²SCAN, and count where it finds them clearly lower. A still lower one isn't ruled out.", "With the Fermi level at the valence-band top, the formation energy is 4.21 eV at a charge of −1. By these runs that charge is never stable.", "O₂ is taken as no richer than at 1000 K and 1 bar, and all else is at 0 K. With the Fermi level less than 0.07 eV above the valence-band top, or less than 1.09 eV below the conduction-band bottom, its energy is below zero, so it would form until it had pushed the Fermi level back."], "on_the_method": {"known_error": "This sort of defect wasn't checked systematically, but donors' levels deeper than 0.1 eV were 0.4 eV from measured ones on average, and anion vacancies' 0.6 eV; formation energies were 0.5 eV off for Schottky and Frenkel pairs, nearly all in halides, and a like calculation of neutral oxygen vacancies was 0.8 eV off."}}, "run_times": {"this_property": ["Our DFT code, r²SCAN single point (30 atoms, 24 k-points): 22 s on 4 vCPUs (AMD EPYC).", "Our DFT code, HSE06 single point (30 atoms, 32 k-points): 3.1 min on 16 vCPUs (AMD EPYC).", "Our DFT code, r²SCAN single point with band energies (30 atoms, 75 k-points, bands at 4 k-points): 14 s on 16 vCPUs (AMD EPYC).", "Our DFT code, r²SCAN DFPT Γ-point phonons, permittivity and Born charges with their ground state (30 atoms, 48 k-points, further k-points of its own for the field's response): 2.5 min on 16 vCPUs (AMD EPYC).", "Our DFT code, r²SCAN DFPT Γ-point phonons with their ground state (30 atoms, 192 k-points): 8.7 min on 16 vCPUs (AMD EPYC).", "pydefect, finite-size charge corrections, 51 runs: 2 to 11 s each on 4 vCPUs, summing to 3.1 min.", "Its runs, timed or not, include those on the perfect crystal, and any on an element, but not those behind its hull of competing phases."]}}